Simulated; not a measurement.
{"formula": "La5AlSi2O13", "space_group": "Pm", "property": "refractive index and optical absorption", "method": {"name": "r²SCAN by independent particles, moved to HSE06's gap, without excitons, local fields, phonons or spin–orbit coupling", "program": "dft", "known_error": "In our tests on 54 crystals with direct gaps over 1.2 eV, it missed the refractive index measured below the gap by 3% on average, while Abbe numbers were about a quarter too high, and absorption near the edge was often only half the measured."}, "notes": ["r²SCAN misplaces the f levels of La, so the transitions from or to them are unreliable.", "The onsets share the error of HSE06's gap. In our tests on 19 crystals other than halides to which it gave over 6 eV, HSE06 missed the measured gap, mostly an edge of absorption, by 0.65 eV on average, and was usually too narrow.", "The remaining notes are on the crystal's structure and ground state.", "The gap in r²SCAN is typically 20 to 30% too narrow, by our tests."], "values": {"refractive_index_at_long_wavelengths": 1.86, "electronic_permittivity": 3.45, "refractive_index_at_589_nm": 1.88, "birefringence_at_long_wavelengths": 0.004, "birefringence_at_589_nm": 0.004, "abbe_number": 51, "onset_of_direct_absorption_at_1_per_μm_eV": 6.39, "onset_above_band_gap_eV": 0.27, "onset_of_direct_absorption_at_10_per_μm_eV": 6.85, "direct_absorption_at_589_nm_per_μm": 0, "efficiency_of_an_ideal_solar_cell_0.5_μm_thick_by_direct_absorption_percent": 0.0}, "structure": {"cell": {"a": 9.731, "b": 7.252, "c": 9.736, "beta": 119.79}, "sites": [["La", "1a", 0, 0, 0], ["La", "1a", 0.221, 0, 0.7402], ["La", "1a", 0.4698, 0, 0.2211], ["La", "1b", 0.2381, 0.5, 0.2255], ["La", "1b", 0.4672, 0.5, 0.9768], ["La", "1b", 0.9857, 0.5, 0.7528], ["La", "2c", 0.5605, 0.2499, 0.6454], ["La", "2c", 0.8962, 0.2502, 0.3092], ["Al", "1a", 0.2613, 0, 0.3895], ["Al", "1b", 0.8563, 0.5, 0.0104], ["Si", "1a", 0.6001, 0, 0.9514], ["Si", "1a", 0.8317, 0, 0.6138], ["Si", "1b", 0.1978, 0.5, 0.5828], ["Si", "1b", 0.6351, 0.5, 0.3553], ["O", "1a", 0.0567, 0, 0.3068], ["O", "1a", 0.2328, 0, 0.9842], ["O", "1a", 0.3666, 0, 0.5965], ["O", "1a", 0.6383, 0, 0.5182], ["O", "1a", 0.6994, 0, 0.8567], ["O", "1a", 0.7144, 0, 0.1423], ["O", "1a", 0.9029, 0, 0.4945], ["O", "1b", 0.1027, 0.5, 0.3897], ["O", "1b", 0.2311, 0.5, 0.9809], ["O", "1b", 0.3886, 0.5, 0.6558], ["O", "1b", 0.5594, 0.5, 0.4706], ["O", "1b", 0.7348, 0.5, 0.8056], ["O", "1b", 0.7562, 0.5, 0.1178], ["O", "1b", 0.8286, 0.5, 0.4548], ["O", "2c", 0.14, 0.3188, 0.6399], ["O", "2c", 0.3338, 0.1918, 0.3348], ["O", "2c", 0.4861, 0.1822, 0.8952], ["O", "2c", 0.5788, 0.3183, 0.2406], ["O", "2c", 0.8886, 0.1808, 0.7287], ["O", "2c", 0.9826, 0.3081, 0.0815]], "relaxed_in": "r²SCAN", "starting_structure": "a calculated one from the Materials Project"}, "ground_state": {"method": "r²SCAN", "program": "dft", "energy_above_hull_meV_per_atom": 5, "magnetic_order": "none"}, "notes_on_the_results": {"notes": ["Every transition is moved up by 1.22 eV, which makes the least direct gap 6.15 eV, as in HSE06. The band gap in HSE06 is 6.11 eV, and without phonons nothing is absorbed between the two.", "The transition across r²SCAN's least direct gap, at Γ, is weak: its Kane energy 2|p|²/m is 0.04 eV, as a mean over polarisations. The first transition at that point whose mean Kane energy is 1 eV or more lies 0.94 eV higher.", "Some polarisation reaches 1 per μm at 6.36 eV, and at 6.61 eV all of them do, a spread of 0.25 eV. The first polarisation lies along b and the last at 9° from a, 90° apart.", "Up to 13 eV, the mean ε₂, smoothed by 0.1 eV, has a peak of 5.1 at 9.6 eV."]}, "run_times": {"this_property": ["HSE06 single point with band energies (42 atoms, 12 k-points, bands at 4 k-points): 28 s on 32 vCPUs (AMD EPYC).", "r²SCAN single point with independent-particle optics (42 atoms, 36 k-points, 247 empty bands, k·p interpolation between the k-points): 1.8 min on one H100 GPU.", "r²SCAN single point with independent-particle optics (42 atoms, 36 k-points, 1 k-point for the optics, 200 empty bands): 32 s on 16 vCPUs (AMD EPYC).", "Together these used 23 vCPU-minutes and 1.8 min of an H100."]}}